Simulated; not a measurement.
{"formula": "Ba2GeO4", "space_group": "P2_1/c", "property": "electric field gradients and quadrupole couplings", "method": {"name": "r²SCAN", "program": "dft", "known_error": "In our tests on 74 crystals, 83 quadrupole couplings of various elements lay typically 10% from the measured ones, and within 25% four times in five, though small ones can be far off."}, "notes": ["The gradients are for atoms at rest. Vzz is the tensor's principal value of largest size. A coupling is the size of eQVzz/h, for the isotope's tabulated quadrupole moment Q (Stone, IAEA, INDC(NDS)-0833, 2021). A site's number counts its element's sites in the structure's order.", "The remaining notes are on the crystal's structure and ground state.", "The gap in r²SCAN is typically 20 to 30% too narrow, by our tests."], "caution": "Some of these results are doubtful; see the notes after them.", "values": {"sites": {"Ba1": {"Vzz_1e21_V_per_m2": 8.06, "asymmetry": 0.97, "isotope": "137Ba", "quadrupole_coupling_size_MHz": 46.0, "highest_NQR_line_MHz": 26.4}, "Ba2": {"Vzz_1e21_V_per_m2": -8.52, "asymmetry": 0.7, "isotope": "137Ba", "quadrupole_coupling_size_MHz": 48.6, "highest_NQR_line_MHz": 26.2}, "Ge": {"Vzz_1e21_V_per_m2": 2.69, "asymmetry": 0.54, "isotope": "73Ge", "quadrupole_coupling_size_MHz": 12.7, "highest_NQR_line_MHz": 2.07}, "O1": {"Vzz_1e21_V_per_m2": 7.47, "asymmetry": 0.01, "Vzz_axis": "towards a neighbouring Ge", "isotope": "17O", "quadrupole_coupling_size_MHz": 4.62, "highest_NQR_line_MHz": 1.39}, "O2": {"Vzz_1e21_V_per_m2": 7.53, "asymmetry": 0.1, "Vzz_axis": "towards a neighbouring Ge", "isotope": "17O", "quadrupole_coupling_size_MHz": 4.66, "highest_NQR_line_MHz": 1.4}, "O3": {"Vzz_1e21_V_per_m2": 8.25, "asymmetry": 0.12, "Vzz_axis": "towards a neighbouring Ge", "isotope": "17O", "quadrupole_coupling_size_MHz": 5.11, "highest_NQR_line_MHz": 1.53}, "O4": {"Vzz_1e21_V_per_m2": 7.53, "asymmetry": 0.23, "Vzz_axis": "towards a neighbouring Ge", "isotope": "17O", "quadrupole_coupling_size_MHz": 4.66, "highest_NQR_line_MHz": 1.38}}}, "structure": {"cell": {"a": 6.01, "b": 7.61, "c": 11.832, "beta": 118.13}, "sites": [["Ba", "4e", 0.0355, -0.0012, 0.3028], ["Ba", "4e", 0.3192, 0.658, 0.5793], ["Ge", "4e", 0.336, 0.2209, 0.5805], ["O", "4e", 0.1459, 0.1805, 0.1399], ["O", "4e", 0.231, 0.1826, 0.9269], ["O", "4e", 0.299, 0.5074, 0.073], ["O", "4e", 0.3457, 0.7222, 0.3249]], "relaxed_in": "r²SCAN", "starting_structure": "a calculated one from the Alexandria database"}, "ground_state": {"method": "r²SCAN", "program": "dft", "energy_above_hull_meV_per_atom": 0, "magnetic_order": "none"}, "notes_on_the_results": {"notes": ["By Löwdin's projections, O2's p orbital along the axis of Vzz holds 1.55 electrons, and the two across it 1.74 each on average; O3's p orbital along the axis of Vzz holds 1.53 electrons, and the two across it 1.75 each on average; O4's p orbital along the axis of Vzz holds 1.54 electrons, and the two across it 1.74 each on average. These counts move charge from anions to cations, so they compare only between sites with like neighbours, and to about 0.03 electron. In our tests such counts followed large changes of a gradient, but not always those of about 10%.", "Where the asymmetry is near 1, Vzz's sign and axis say little."]}, "run_times": {"this_property": ["r²SCAN single point with electric field gradients (28 atoms, 90 k-points): 17 s on 16 vCPUs (AMD EPYC).", "r²SCAN single point (28 atoms, 90 k-points): 22 s on 16 vCPUs (AMD EPYC).", "Together these used 10 vCPU-minutes."]}}